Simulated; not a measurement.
{"formula": "Hf3NbRu4", "space_group": "Pmmm", "property": "orbital make-up of the electronic states", "method": {"name": "r²SCAN, with Löwdin's projections of the states", "program": "our DFT code", "known_error": "In our tests on 61 crystals, our DFT code and VASP agreed within 0.05 eV on a centre and 1 point on a share nine times in ten, but another choice of orbitals often changes a share by 10 to 60% of itself, and typically moves a centre by 0.1 eV, or by 0.3 for an early metal's d and 0.7 for a metal's p."}, "notes": ["Our DFT code projects the states on free atoms' orbitals, made orthogonal by Löwdin's method, and our own script averages over energy, so counts and shares are approximate.", "A shell's centre is the mean energy of the middle 80% of its filled states, over all its element's atoms, and its marks are the means around their 10% and 90% points. Its count includes its share of the bonds, so a formally empty shell has one too.", "Energies are from the Fermi level, and states are counted down to −12 eV, or −17 for Hf 5d and Nb 4d. A shell may have gaps between its marks, so its centre is a mean and needn't be a level. Weight in a distant band can pull a mark far out, and the centre too.", "Densities of states are of both spins, and are converged to about 5%, except beside narrow peaks and in dips. Those at the Fermi level are averaged over about 0.1 eV, so beside a steep edge they take in its tail.", "The rest of the states lies in shells that aren't named, such as most elements' outer s, or in no orbital, as between the atoms. Most metals' empty p shells aren't projected on, so their neighbours' counts and shares take in part of that weight.", "These states are calculated without spin–orbit coupling, which would split Hf 5d."], "values": {"filled_shells": {"Hf 5d": {"electrons_per_atom": 2.9, "centre_eV": -3.39, "lower_mark_eV": -5.1, "upper_mark_eV": -1.4}, "Nb 4d": {"electrons_per_atom": 4.0, "centre_eV": -3.45, "lower_mark_eV": -5.2, "upper_mark_eV": -1.0}, "Ru 4d": {"electrons_per_atom": 7.3, "centre_eV": -3.28, "lower_mark_eV": -4.9, "upper_mark_eV": -1.8}}, "states_at_the_fermi_level_per_eV_per_atom": 0.47, "mean_states_per_eV_per_atom_in_ranges_from_the_fermi_level": {"−1.5 to 0 eV": 0.27, "−0.3 to 0 eV": 0.28, "0 to 0.3 eV": 0.76, "0 to 1.5 eV": 1.15}, "shares_at_the_fermi_level_percent": {"Ru 4d": 54, "Nb 4d": 24, "Hf 5d": 15, "the rest": 6}, "states_at_the_fermi_level_per_eV_per_atom_of_its_element": {"Hf 5d": 0.19, "Nb 4d": 0.9, "Ru 4d": 0.5}}, "structure": {"cell": {"a": 3.21, "b": 4.544, "c": 9.079}, "sites": [["Hf", "1a", 0, 0, 0], ["Hf", "2r", 0, 0.5, 0.2524], ["Nb", "1c", 0, 0, 0.5], ["Ru", "1f", 0.5, 0.5, 0], ["Ru", "1h", 0.5, 0.5, 0.5], ["Ru", "2s", 0.5, 0, 0.254]], "relaxed_in": "r²SCAN", "starting_structure": "a calculated one from the Alexandria database"}, "ground_state": {"method": "r²SCAN", "program": "our DFT code", "energy_above_hull_meV_per_atom": 28, "magnetic_order": "none"}, "notes_on_the_results": {"notes": ["Within 1.5 eV of the Fermi level the density of states, per eV and atom and averaged over about 0.1 eV, is highest (1.42) at +0.60 eV. Within 1.5 eV of the Fermi level it is lowest (0.22) at −0.25 eV."]}, "run_times": {"this_property": ["Our DFT code, r²SCAN single point with density of states (8 atoms, 352 k-points, 2,400-point k-mesh for the density of states): 32 s on 16 vCPUs (AMD EPYC)."]}}